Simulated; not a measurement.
{"formula": "Tl2PbGeS4", "space_group": "P2_1/c", "property": "spin–orbit splittings at the band edges", "method": {"name": "r²SCAN with spin–orbit coupling", "program": "dft", "known_error": "In our tests on 11 semiconductors with no atom heavier than tellurium, r²SCAN's split-off energies were typically 5% under the measured ones (in Carrier and Wei, arXiv:cond-mat/0403409), while its gaps are usually too narrow, and its spin splittings have had only one test against measurement (Sakano et al., arXiv:1205.3005)."}, "notes": ["The bands, and so the gap, were made self-consistent with spin–orbit coupling, with no atom moved.", "The crystal has an inversion, which with time reversal keeps every level twofold, so no band's spins are split.", "Coordinates of k are in the reciprocal axes of the conventional cell.", "The remaining notes are on the crystal's structure and ground state.", "The gap in r²SCAN+rVV10 is typically 20 to 30% too narrow, by our tests.", "With spin–orbit coupling a gap in r²SCAN+rVV10 is usually too narrow, so it needn't be nearer the real one than the gap without."], "caution": "The crystal's structure or ground state is in some doubt; see the notes after the results.", "values": {"r²SCAN_gap_without_the_coupling_eV": 2.13, "r²SCAN_gap_with_the_coupling_eV": 1.77, "valence_top_at": "near k = (0.27, 0, −0.15)", "conduction_bottom_at": "near k = (0.35, 0, 0.06)", "valence_spin_splitting_meV": 0, "valence_spin_splitting_coefficient_α_eV_Å": 0, "conduction_spin_splitting_meV": 0, "conduction_spin_splitting_coefficient_α_eV_Å": 0}, "structure": {"cell": {"a": 10.473, "b": 9.057, "c": 8.906, "beta": 94.06}, "sites": [["Tl", "4e", 0.0544, 0.1909, 0.0635], ["Tl", "4e", 0.2263, 0.6097, 0.9025], ["Pb", "4e", 0.4481, 0.1959, 0.1016], ["Ge", "4e", 0.26, 0.0267, 0.794], ["S", "4e", 0.0778, 0.534, 0.1758], ["S", "4e", 0.2665, 0.2262, 0.3188], ["S", "4e", 0.2939, 0.5616, 0.5255], ["S", "4e", 0.4228, 0.5325, 0.1596]], "relaxed_in": "r²SCAN+rVV10", "starting_structure": "a measured one from the Crystallography Open Database"}, "ground_state": {"method": "r²SCAN+rVV10", "program": "dft", "energy_above_hull_meV_per_atom": 0, "magnetic_order": "none"}, "notes_on_the_results": {"notes": ["Without the coupling, neither edge is a threefold level that lies clear of the other bands, so no split-off energy is given.", "The remaining notes are on the crystal's structure and ground state.", "The ground state's band edges weren't searched for again with spin–orbit coupling, so its gap with that may be too wide."]}, "run_times": {"this_property": ["r²SCAN single point (32 atoms, 12 k-points): 21 s on 4 vCPUs (AMD EPYC).", "r²SCAN single point (32 atoms, 54 k-points): 18 s on 16 vCPUs (AMD EPYC).", "r²SCAN single point with band energies, 4 runs (32 atoms, 12 k-points): from 14 s (bands at 10 k-points) to 33 s (bands at 36 k-points) on 16 vCPUs, summing to 83 s.", "r²SCAN+SOC single point with band energies (32 atoms, 12 k-points, with a search for the band edges over many further k-points): 42 s on 16 vCPUs (AMD EPYC).", "Together these used 40 vCPU-minutes."]}}